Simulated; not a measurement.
{"formula": "RbBr", "space_group": "Fm-3m", "property": "the band gap in LAK, TASK, mTASK or HLE17, semilocal stand-ins for a hybrid", "method": {"name": "a meta-GGA made for gaps, starting from the crystal as relaxed in r²SCAN+rVV10", "program": "VASP 6.6.1", "settings": {"functional": "TASK"}, "run_in": "TASK", "in_general": "Each meta-GGA is self-consistent on the ground state's structure and magnetic order, without spin–orbit coupling. In our tests against measured gaps, mean errors for s–p semiconductors and wide-gap insulators were: TASK +0.1 and −0.5 eV, mTASK +0.4 and +0.5, LAK −0.2 and −2.4, HLE17 −0.3 and −1.7, and r²SCAN −0.6 and −2.5. All were low for oxides with empty d shells, and TASK averaged −0.7 in oxides and fluorides. VASP gives the levels, and our own scripts find the band edges. Any check in GPAW calls Libxc through a wrapper of our own for LAK and HLE17, and makes some of its PAW files afresh."}, "values": {"band_gap_in_TASK_in_eV": 7.68, "excess_of_the_least_direct_gap_over_the_band_gap_in_TASK_in_eV": 0}, "structure": {"cell": {"a": 6.847}, "sites": [["Rb", "4a", 0, 0, 0], ["Br", "4b", 0.5, 0.5, 0.5]], "relaxed_in": "r²SCAN+rVV10", "starting_structure": "a measured one from the Crystallography Open Database"}, "notes_on_the_results": {"notes": ["Band gap in TASK, by VASP, on the structure that r²SCAN+rVV10 gave: 7.68 eV, direct, at Γ.", "Band gap in r²SCAN+rVV10 itself, by our DFT code in the ground state: 4.86 eV, direct, at Γ."]}, "run_times": {"this_calculation": ["VASP, TASK ground state and band-edge search (2 atoms, 5×5×5 k-mesh): 26 s on 16 vCPUs (AMD EPYC)."]}}